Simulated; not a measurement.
{"formula": "Ni8Al", "space_group": "I4/mmm", "property": "orbital make-up of the electronic states", "method": {"name": "r²SCAN, with Löwdin's projections of the states", "program": "our DFT code", "known_error": "In our tests on 61 crystals, our DFT code and VASP agreed within 0.05 eV on a centre and 1 point on a share nine times in ten, but another choice of orbitals often changes a share by 10 to 60% of itself, and typically moves a centre by 0.1 eV, or by 0.3 for an early metal's d and 0.7 for a metal's p."}, "notes": ["Our DFT code projects the states on free atoms' orbitals, made orthogonal by Löwdin's method, and our own script averages over energy, so counts and shares are approximate.", "A shell's centre is the mean energy of the middle 80% of its filled states, over all its element's atoms, and its marks are the means around their 10% and 90% points. Its count includes its share of the bonds, so a formally empty shell has one too.", "Energies are from the Fermi level, and states are counted down to −12 eV, or −17 for Al 3p. A shell may have gaps between its marks, so its centre is a mean and needn't be a level. Weight in a distant band can pull a mark far out, and the centre too.", "Densities of states are of both spins, and are converged to about 5%, except beside narrow peaks and in dips. Those at the Fermi level are averaged over about 0.1 eV, so beside a steep edge they take in its tail.", "The rest of the states lies in shells that aren't named, such as most elements' outer s, or in no orbital, as between the atoms. Most metals' empty p shells aren't projected on, so their neighbours' counts and shares take in part of that weight.", "The remaining notes are on the crystal's structure and ground state.", "r²SCAN can give a metal moments that are too large, or that the real one lacks, and can choose the wrong order."], "structure": {"cell": {"a": 7.411, "c": 3.506}, "sites": [["Ni", "8h", 0.3322, 0.3322, 0], ["Ni", "8i", 0.3348, 0, 0], ["Al", "2a", 0, 0, 0]], "relaxed_in": "r²SCAN", "starting_structure": "a calculated one from the Alexandria database"}, "values": {"filled_shells": {"Ni 3d": {"electrons_per_atom": 8.8, "centre_eV": -2.17, "lower_mark_eV": -4.1, "upper_mark_eV": -0.6}, "Al 3p": {"electrons_per_atom": 2.6, "centre_eV": -4.39, "lower_mark_eV": -7.2, "upper_mark_eV": -1.7}}, "states_at_the_fermi_level_per_eV_per_atom": 0.85, "mean_states_per_eV_per_atom_in_ranges_from_the_fermi_level": {"−1.5 to 0 eV": 1.89, "−0.3 to 0 eV": 1.1, "0 to 0.3 eV": 0.88, "0 to 1.5 eV": 0.55}, "shares_at_the_fermi_level_percent": {"Ni 3d": 88, "Al 3p": 2, "the rest": 10}, "states_at_the_fermi_level_per_eV_per_atom_of_its_element": {"Ni 3d": 0.85, "Al 3p": 0.16}}, "ground_state": {"method": "r²SCAN", "program": "our DFT code", "energy_above_hull_meV_per_atom": 24, "magnetic_order": "ferromagnetic"}, "notes_on_the_results": {"notes": ["Within 1.5 eV of the Fermi level the density of states, per eV and atom and averaged over about 0.1 eV, is highest (2.80) at −0.95 eV. Within 1.5 eV of the Fermi level it is lowest (0.30) at +1.45 eV."]}, "run_times": {"this_property": ["Our DFT code, r²SCAN single point with density of states (9 atoms, 11×11×11 k-mesh, 21×21×21 k-mesh for the density of states, spin-polarised): 61 s on 16 vCPUs (AMD EPYC)."]}}